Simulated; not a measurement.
{"formula": "C14H12N2O2", "space_group": "P2_1/c", "property": "spin–orbit splittings at the band edges", "method": {"name": "r²SCAN with spin–orbit coupling", "program": "dft", "known_error": "In our tests on 11 semiconductors with no atom heavier than tellurium, r²SCAN's split-off energies were typically 5% under the measured ones (in Carrier and Wei, arXiv:cond-mat/0403409), while its gaps are usually too narrow, and its spin splittings have had only one test against measurement (Sakano et al., arXiv:1205.3005)."}, "notes": ["The bands, and so the gap, were made self-consistent with spin–orbit coupling, with no atom moved.", "The crystal has an inversion, which with time reversal keeps every level twofold, so no band's spins are split.", "Coordinates of k are in the reciprocal axes of the conventional cell.", "The remaining notes are on the crystal's structure and ground state.", "In a crystal of molecules, the gap in r²SCAN+rVV10 was typically 35 to 45% narrower than by G₀W₀ in our tests."], "structure": {"cell": {"a": 4.791, "b": 7.96, "c": 14.719, "beta": 102.68}, "sites": [["C", "4e", 0.008, 0.2133, 0.3199], ["C", "4e", 0.0174, 0.2283, 0.4153], ["C", "4e", 0.1726, 0.6628, 0.5539], ["C", "4e", 0.1891, 0.6946, 0.7441], ["C", "4e", 0.2299, 0.1416, 0.4842], ["C", "4e", 0.3721, 0.5733, 0.6184], ["C", "4e", 0.384, 0.5894, 0.7132], ["H", "4e", 0.1615, 0.1369, 0.2948], ["H", "4e", 0.1607, 0.6504, 0.4798], ["H", "4e", 0.2464, 0.1755, 0.5572], ["H", "4e", 0.2847, 0.6151, 0.8724], ["H", "4e", 0.5226, 0.4901, 0.5957], ["H", "4e", 0.4576, 0.0202, 0.7366], ["O", "4e", 0.1817, 0.7095, 0.8349], ["N", "4e", 0.4007, 0.0303, 0.4624]], "relaxed_in": "r²SCAN+rVV10", "starting_structure": "a measured one from the Crystallography Open Database"}, "values": {"r²SCAN_gap_without_the_coupling_eV": 2.14, "r²SCAN_gap_with_the_coupling_eV": 2.14, "valence_top_at": "zone-boundary point k = (0.5, 0, 0)", "conduction_bottom_at": "Γ", "valence_spin_splitting_meV": 0, "valence_spin_splitting_coefficient_α_eV_Å": 0, "conduction_spin_splitting_meV": 0, "conduction_spin_splitting_coefficient_α_eV_Å": 0}, "ground_state": {"method": "r²SCAN+rVV10", "program": "dft", "energy_above_hull_meV_per_atom": 241, "magnetic_order": "none"}, "notes_on_the_results": {"notes": ["Without the coupling, neither edge is a threefold level that lies clear of the other bands, so no split-off energy is given.", "The remaining notes are on the crystal's structure and ground state.", "Its volume ends 6% smaller than in the measured structure from which it began. The calculation leaves out thermal and zero-point expansion."]}, "run_times": {"this_property": ["r²SCAN single point, 2 runs (60 atoms): 7 s (20 k-points) and 17 s (72 k-points) on 16 vCPUs (Intel Xeon).", "r²SCAN single point with band energies, 2 runs (60 atoms, 20 k-points): 17 s (bands at 21 k-points) and 18 s (bands at 52 k-points) on 16 vCPUs (Intel Xeon).", "r²SCAN+SOC single point with band energies (60 atoms, 20 k-points, with a search for the band edges over many further k-points): 19 s on 16 vCPUs (Intel Xeon).", "Together these used 21 vCPU-minutes."]}}